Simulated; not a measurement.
{"formula": "InBO3", "space_group": "R-3c", "property": "point defect", "of": {"defect": "O vacancy"}, "method": {"name": "r²SCAN supercell at one k-point, searched from several starting structures in PBEsol, corrected for its size, and set against HSE06's band edges", "program": "VASP 6.6.1, with our DFT code for the band edges and the permittivity, and pydefect 0.10.1 for the correction", "known_error": "Seven anion vacancies' levels were 0.6 eV from measured ones on average; formation energies were 0.5 eV off for Schottky and Frenkel pairs, nearly all in halides, and a like calculation of neutral oxygen vacancies was 0.8 eV off."}, "notes": ["Charges from +2 to −2 were calculated, in a supercell of 80 atoms whose images lie 9.7 Å apart. There, at one mean-value k-point, away from Γ, VASP relaxed nine defect structures with PBEsol, and then, with r²SCAN, the best at each charge that the defect held. A relaxation stops, often at its first step in the second functional, once it is predicted to gain under 4 meV more in the first or 8 meV in the second, and that gain is counted. One that runs out of steps may have up to 50 meV left. The size correction (after Kumagai and Oba) uses a static permittivity of 9.3 to 9.5 by axis.", "The remaining notes are on the crystal's structure and ground state.", "The gap in r²SCAN is typically 20 to 30% too narrow, by our tests."], "caution": "Some of these results are doubtful; see the notes after them.", "values": {"host_band_gap_eV": 4.7, "stable_charges": [2, 0], "transition_levels": [{"charges": "+2/0", "above_valence_band_eV": 2.77, "below_conduction_band_eV": 1.94}], "formation_energy_with_fermi_level_at_valence_band_top_eV": {"+2": -3.12, "+1": -0.18, "0": 2.41, "-1": 7.36, "-2": 12.63}, "formation_energy_with_fermi_level_in_mid_gap_eV": 1.58, "growth_for_these_energies": {"favours_the_defect": "most", "chemical_potentials_from_elements_at_0_K_eV": {"O": -3.38}, "in_equilibrium_with": ["elemental In", "solid B₂O₃ from the Materials Project"]}, "opposite_growth": {"chemical_potentials_from_elements_at_0_K_eV": {"O": -1.1}, "in_equilibrium_with": ["O₂ gas at 1000 K and 1 bar"], "adds_to_formation_energy_eV": 2.29}, "capture_of_a_carrier": {"charge_before": 0, "captures": "hole", "zero_phonon_line_eV": 2.59, "relaxation_energy_eV": 1.45, "mean_phonon_energy_meV": 62, "huang_rhys_factor": 23.3, "classical_barrier_to_nonradiative_capture_eV": 0.22, "emission_peak_if_radiative_eV": 1.14, "emission_width_at_300_K_eV": 0.78}}, "structure": {"cell": {"a": 4.841, "c": 15.511}, "sites": [["In", "6b", 0, 0, 0], ["B", "6a", 0, 0, 0.25], ["O", "18e", 0.2844, 0, 0.25]], "relaxed_in": "r²SCAN", "starting_structure": "a measured one from the Crystallography Open Database"}, "ground_state": {"method": "r²SCAN", "program": "our DFT code", "energy_above_hull_meV_per_atom": 0, "magnetic_order": "none"}, "notes_on_the_results": {"notes": ["Aligned by the mean electrostatic potential, HSE06's valence-band top lies 0.83 eV below r²SCAN's, and its conduction-band bottom 0.26 eV above r²SCAN's, whose gap is 3.61 eV with the supercell's settings. Unless it is said below, a deep level stays put while those edges move, so its depth changes by that edge's shift.", "The level (+2/0) takes more than one electron at once (negative U), and there the charge +1 lies 0.18 eV higher. No negative state was found to be stable in the gap (though the crossing (0/−1) lies only 0.24 eV inside the conduction band).", "At a charge of +2, its nearest B (at first 1.38 Å away) moves about 0.55 Å outwards. At a charge of 0, its nearest B (at first 1.38 Å away) moves about 0.1 Å inwards.", "At a charge of 0 the defect can capture a hole from the valence-band top, which frees 2.59 eV. The atoms then move, by 4.5 amu^½ Å in mass-weighted distance, and give 1.45 eV to phonons, so the emission peaks at 1.14 eV. Of that relaxation, 0.40 eV is the correction for the cell's size, mostly for the ions' polarisation beyond it. The motion and its forces are only those within the cell. By the forces that set off that motion, the phonons' mean energy is 62 meV, and so the Huang–Rhys factor is 23. That makes the band 0.71 eV wide at half its height in the cold, and 0.78 eV at 300 K. The two states' parabolas cross 0.22 eV up, which is the classical barrier to capture without light. Any error in HSE06's gap passes into these energies. This capture is at the level (+1/0), 2.59 eV above the valence-band top and 2.11 eV below the conduction-band bottom. That isn't among the levels above, since the state at a charge of +1 misses being stable by 0.18 eV where it comes nearest. In that state, with one unpaired electron and 44% of the atoms' spin on one B and two In, its nearest B (at first 1.38 Å away) moves about 0.15 Å outwards. Stiff modes rule the phonons' mean energy, so the Huang–Rhys factor is a lower bound. The hole is taken from its band's edge, though by this method it first traps itself in this crystal, by 0.49 eV, which would lower the zero-phonon line by as much. In our tests in GaN, this method's emission peaks were 0.15 to 0.9 eV too low.", "O₂ is taken as no richer than at 1000 K and 1 bar, and all else is at 0 K. With the Fermi level less than 1.56 eV above the valence-band top its energy is below zero, so it would form until it had pushed the Fermi level back.", "HSE06 often makes so wide a gap too narrow, by a few tenths of an eV or, in the widest, by over 2 eV, so levels may lie further from one edge or both than is given, and one just inside the true gap may be missed. The edges' error also passes into the formation energies of charged states, and of those with a shallow or localised carrier."]}, "run_times": {"this_property": ["Our DFT code, r²SCAN single point (10 atoms, 108 k-points): 4 s on 4 vCPUs (AMD EPYC 9R45).", "Our DFT code, HSE06 single point (10 atoms, 4×4×4 k-mesh): 5 s on 16 vCPUs (AMD EPYC).", "Our DFT code, r²SCAN single point with band energies (10 atoms, 196 k-points, bands at 4 k-points): 6 s on 4 vCPUs (Intel Xeon 6975P-C).", "Our DFT code, r²SCAN DFPT Γ-point phonons, permittivity and Born charges with their ground state (10 atoms, 108 k-points, further k-points of its own for the field's response): 21 s on 4 vCPUs (Intel Xeon 6975P-C).", "pydefect, finite-size charge corrections, 14 runs: 2 to 3 s each on 4 vCPUs, summing to 29 s.", "Its runs, timed or not, include those on the perfect crystal, and any on an element, but not those behind its hull of competing phases."]}}